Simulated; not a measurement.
{"formula": "Fe4TeSe3", "space_group": "Amm2", "property": "Bader charges", "method": {"name": "r²SCAN+rVV10, with Bader's analysis of the density", "program": "our DFT code", "known_error": "In our tests on over 100 crystals, our DFT code's and VASP's mean charges of an element differed by 0.01 e in the median, and by about 0.3 e at most, in perchlorates, where our DFT code's match a calculation with all the electrons."}, "notes": ["Sites are numbered by element in the order of the structure's list, and are given only where an element's atoms differ by 0.05 e or more.", "A Bader charge is not an oxidation state: in a salt it's usually smaller, and in an alloy it also counts how the atoms share the space.", "Our own script averages the atoms' charges, and gives any maximum of the density on a bond between two like atoms of a non-metal or metalloid to those atoms.", "The values leave out spin–orbit coupling.", "The remaining notes are on the crystal's structure and ground state.", "In square sheets of Fe in tetrahedra, r²SCAN gives moments that are too large, and often a gap. Real crystals with such sheets are mostly metals, with smaller moments or, as in FeSe and LiFeAs, no magnetic order.", "r²SCAN+rVV10 can choose the wrong magnetic order, or give one to a crystal that really has none."], "caution": "The crystal's structure or ground state is in some doubt; see the notes after the results.", "values": {"mean_charges_e": {"Fe": 0.7, "Te": -0.48, "Se": -0.78}, "charges_of_unlike_sites_e": {"Fe1": 0.76, "Fe2": 0.64, "Fe3": 0.7}, "mean_basin_volumes_Å3": {"Fe": 13.1, "Te": 34.8, "Se": 30.0}}, "structure": {"cell": {"a": 3.939, "b": 7.865, "c": 11.464}, "sites": [["Fe", "2a", 0, 0, -0.0022], ["Fe", "2a", 0, 0, 0.5], ["Fe", "4e", 0.5, 0.2519, 0.4993], ["Te", "2b", 0.5, 0, 0.3523], ["Se", "2b", 0.5, 0, 0.8735], ["Se", "4d", 0, 0.2496, 0.6232]], "relaxed_in": "r²SCAN+rVV10", "starting_structure": "a calculated one from the Materials Project"}, "ground_state": {"method": "r²SCAN+rVV10", "program": "our DFT code", "energy_above_hull_meV_per_atom": 3, "magnetic_order": "antiferromagnetic"}, "notes_on_the_results": {"notes": ["The remaining notes are on the crystal's structure and ground state.", "In its magnetic order, a distortion strains the crystal by up to 2.8% and shifts atoms by up to 0.02 Å, which is averaged out in the structure that is given."]}, "run_times": {"this_property": ["Our DFT code, r²SCAN+rVV10 single point with Bader charges (16 atoms, 128 k-points, spin-polarised): 52 s on 16 vCPUs (AMD EPYC)."]}}